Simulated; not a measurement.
{"formula": "KSr3(CO3)4", "space_group": "R32", "property": "magnetic ground state among collinear orders", "method": {"name": "r²SCAN", "program": "dft", "known_error": "On oxides and halides that come out as metals without a U in our tests, it told rightly whether a magnet has a net moment or is an antiferromagnet in 25 of 44, and gave moments to 32 of 38 that have no magnetic order. Its competing phases and elements may have used any of our builds. Put on one zero, their energies agreed within 0.13 meV per atom in nine of ten, but about one magnetic run in fifty ended in another state."}, "notes": ["The moments are spins alone, and a site's is that within a sphere whose radius is about 0.4 of its atom's shortest bond.", "A label such as O1 counts that element's sites, in the structure's order.", "Without a U, r²SCAN can turn an insulating oxide or halide with moments into a metal.", "r²SCAN can give a metal moments that are too large, or that the real one lacks, and can choose the wrong order."], "caution": "Some of these results are doubtful; see the notes after them.", "values": {"magnetic_order": "ferromagnetic", "kind_of_order_is_decided_in_this_method": false, "net_moment_μB_per_formula_unit": 1.0, "magnetisation_T": 0.038, "site_moments_μB": {"O1": 0.06, "O3": 0.07}, "spin_polarisation_at_fermi_level_percent": -97, "whole_band_gap_of_the_insulating_spin_eV": 5.28, "list_of_orders": [{"order": "parallel spins", "energy_meV_per_magnetic_atom": 0}, {"order": "no moments", "energy_meV_per_magnetic_atom": 10.6}]}, "structure": {"cell": {"a": 10.604, "c": 9.478}, "sites": [["K", "3a", 0, 0, 0], ["Sr", "9d", 0.5259, 0, 0], ["C", "3b", 0, 0, 0.5], ["C", "9e", 0.4762, 0, 0.5], ["O", "9e", 0.5976, 0, 0.5], ["O", "9e", 0.8786, 0, 0.5], ["O", "18f", 0.0238, 0.2138, 0.816]], "relaxed_in": "r²SCAN", "starting_structure": "a calculated one from the Alexandria database"}, "ground_state": {"method": "r²SCAN", "program": "dft", "energy_above_hull_meV_per_atom": 83}, "notes_on_the_results": {"notes": ["By their coarse meshes of k-points, the list's energies can be several meV off.", "The polarisation is averaged over about 0.1 eV, and is negative since it favours the minority spin.", "The magnetic order is undecided, since a rougher run with opposed spins, which are slight within the atomic spheres, ended near or below parallel spins and wasn't followed up. The values are for the lowest of the other states.", "No state is clearly lower than this one, of those found from eight collinear starts. The list's distances and energies, per magnetic atom, are from rougher runs with fewer k-points, on the structure relaxed from parallel spins. With the two compared states relaxed and with the full k-points, the best other state lies 10.5 meV per magnetic atom higher. One rougher run, whose opposed spins are slight within the atomic spheres, ended 0.9 meV per magnetic atom above parallel spins, and isn't counted among the other states. So parallel spins may lead by less or not at all. The atoms that count as magnetic here are 3/4 of the O.", "The ground state's Fermi level lies less than 0.1 eV below a gap of about 5.1 eV, with 1 hole between them for every 20 atoms. A functional without exact exchange, or a high symmetry, can spread out a carrier that the real crystal traps. It is a half-metal, with its gap in the majority spin."]}}